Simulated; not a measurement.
{"formula": "La2BiSe", "space_group": "R-3m", "property": "orbital make-up of the electronic states", "method": {"name": "r²SCAN+rVV10, with Löwdin's projections of the states", "program": "our DFT code", "known_error": "In our tests on 61 crystals, our DFT code and VASP agreed within 0.05 eV on a centre and 1 point on a share nine times in ten, but another choice of orbitals often changes a share by 10 to 60% of itself, and typically moves a centre by 0.1 eV, or by 0.3 for an early metal's d and 0.7 for a metal's p."}, "notes": ["Our DFT code projects the states on free atoms' orbitals, made orthogonal by Löwdin's method, and our own script averages over energy, so counts and shares are approximate.", "A shell's centre is the mean energy of the middle 80% of its filled states, over all its element's atoms, and its marks are the means around their 10% and 90% points. Its count includes its share of the bonds, so a formally empty shell has one too.", "Energies are from the Fermi level, and states are counted down to −12 eV, or −17 for La 5d, Bi 6s, Bi 6p and Se 4p. A shell may have gaps between its marks, so its centre is a mean and needn't be a level. Weight in a distant band can pull a mark far out, and the centre too.", "Densities of states are of both spins, and are converged to about 5%, except beside narrow peaks and in dips. Those at the Fermi level are averaged over about 0.1 eV, so beside a steep edge they take in its tail.", "The rest of the states lies in shells that aren't named, such as most elements' outer s, or in no orbital, as between the atoms. Most metals' empty p shells aren't projected on, so their neighbours' counts and shares take in part of that weight.", "The d shell of La is wide enough to take in part of the neighbours' states, so its weight in the filled states and at the Fermi level can be too high.", "The f shell of La is empty in the free atom, so its count is mixed in from other states, and its weight in the filled states and at the Fermi level depends much on the projection.", "These states are calculated without spin–orbit coupling, which would split Bi 6p and Se 4p."], "structure": {"cell": {"a": 4.505, "c": 21.919}, "sites": [["La", "6c", 0, 0, 0.2446], ["Bi", "3a", 0, 0, 0], ["Se", "3b", 0, 0, 0.5]], "relaxed_in": "r²SCAN+rVV10", "starting_structure": "a calculated one from the Alexandria database"}, "values": {"filled_shells": {"La 5d": {"electrons_per_atom": 2.0, "centre_eV": null, "lower_mark_eV": null, "upper_mark_eV": -0.4}, "La 4f": {"electrons_per_atom": 0.2, "centre_eV": -1.95, "lower_mark_eV": -4.4, "upper_mark_eV": -0.1}, "Bi 6s": {"electrons_per_atom": 1.5, "centre_eV": -10.78, "lower_mark_eV": -10.9, "upper_mark_eV": -10.7}, "Bi 6p": {"electrons_per_atom": 3.6, "centre_eV": -2.25, "lower_mark_eV": -3.1, "upper_mark_eV": -1.6}, "Se 4p": {"electrons_per_atom": 4.5, "centre_eV": -4.34, "lower_mark_eV": -4.8, "upper_mark_eV": -3.5}}, "states_at_the_fermi_level_per_eV_per_atom": 0.48, "mean_states_per_eV_per_atom_in_ranges_from_the_fermi_level": {"−1.5 to 0 eV": 0.22, "−0.3 to 0 eV": 0.42, "0 to 0.3 eV": 0.48, "0 to 1.5 eV": 1.16}, "shares_at_the_fermi_level_percent": {"La 5d": 71, "La 4f": 15, "Bi 6p": 6, "Se 4p": 3, "the rest": 6}, "states_at_the_fermi_level_per_eV_per_atom_of_its_element": {"La 5d": 0.68, "La 4f": 0.14, "Bi 6s": 0.002, "Bi 6p": 0.12, "Se 4p": 0.051}}, "ground_state": {"method": "r²SCAN+rVV10", "program": "our DFT code", "energy_above_hull_meV_per_atom": 22, "magnetic_order": "none"}, "notes_on_the_results": {"notes": ["Part of La 5d lies far down, among the s bands, which pull its lower mark down to −8.2 eV, and can pull its centre too, which comes out at −2.78 eV, so neither is given as a value.", "Within 1.5 eV of the Fermi level the density of states, per eV and atom and averaged over about 0.1 eV, is highest (6.03) at the upper end of that range. Within 1.5 eV of the Fermi level it is lowest (0.056) at −1.05 eV."]}, "run_times": {"this_property": ["Our DFT code, r²SCAN+rVV10 single point with density of states (4 atoms, 9×9×9 k-mesh, 17×17×17 k-mesh for the density of states): 19 s on 16 vCPUs (AMD EPYC)."]}}